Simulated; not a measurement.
{"material": "amorphous Si oxynitride with 29% N", "nominal_atomic_percent": {"N": 18.44, "O": 45.15, "Si": 36.41}, "how_its_cells_were_made": "The learned potential PET-MAD-S 1.6 cooled 6 melts of about 98 atoms (starting temperature 4100 to 4400 K) at 90 to 96 K/ps, with its pressure corrected to DFT's, to 45% of their starting temperature, and then to 300 K in a few ps. VASP, in r²SCAN+rVV10 without spin, then relaxed each glass's atoms and volume at 0 K. Springs kept the hot anions from pairing. So fast a quench leaves more disorder than a real glass has, and the composition may really crystallise or unmix.", "cell": "Number 6 of 6. One cell's values scatter about the glass's.", "atoms_in_the_cell": {"N": 18, "O": 45, "Si": 36}, "structure": {"method": "A learned potential's quench, last relaxed in r²SCAN+rVV10 by our DFT code.", "cubic_cell_side_angstrom": 11.046, "positions_angstrom": {"N": [[9.73, 4.38, 7.32], [10.35, 10.43, 3.07], [7.83, 8.48, 0.74], [9.09, 6.23, 5.32], [8.59, 6.26, 0.03], [0.81, 5.79, 6.08], [1.21, 8.77, 1.57], [7.26, 5.77, 7.59], [3.46, 2.07, 7.39], [3.43, 8.03, 10.55], [8.73, 10.7, 4.91], [8.04, 4.0, 9.69], [9.83, 7.17, 2.55], [2.1, 4.45, 3.86], [1.68, 2.03, 4.92], [4.01, 3.42, 10.05], [4.89, 5.97, 0.57], [3.49, 0.37, 5.28]], "O": [[7.76, 10.81, 2.02], [1.27, 9.5, 10.02], [8.35, 10.62, 10.29], [10.39, 8.49, 4.97], [7.93, 10.53, 7.61], [0.49, 6.52, 0.67], [6.48, 6.56, 5.07], [7.95, 8.27, 3.77], [4.62, 10.58, 7.51], [6.15, 10.29, 5.48], [2.51, 4.6, 7.93], [5.9, 10.37, 0.17], [7.77, 8.36, 6.38], [4.85, 5.06, 3.21], [2.01, 10.81, 7.9], [10.14, 2.04, 0.49], [2.32, 5.21, 10.75], [5.05, 4.18, 7.6], [8.92, 1.8, 2.95], [8.66, 8.34, 9.09], [2.52, 7.29, 7.44], [8.99, 4.04, 1.42], [4.62, 5.95, 9.29], [4.19, 3.0, 4.63], [0.68, 0.16, 0.91], [6.28, 7.68, 9.82], [1.92, 10.83, 3.2], [1.88, 2.33, 0.25], [7.13, 6.28, 2.41], [5.01, 6.92, 7.03], [3.24, 6.47, 5.08], [4.49, 1.42, 0.87], [3.93, 8.84, 5.65], [3.89, 0.53, 9.68], [0.23, 2.84, 2.62], [3.55, 3.49, 1.81], [10.67, 4.47, 10.51], [5.26, 7.61, 2.9], [3.23, 10.26, 0.76], [10.37, 10.15, 8.38], [10.59, 3.98, 4.73], [0.51, 1.03, 9.54], [0.72, 6.24, 8.95], [1.15, 6.85, 3.45], [0.63, 10.63, 5.48]], "Si": [[7.47, 10.13, 0.57], [9.04, 4.58, 10.87], [0.46, 7.32, 2.05], [8.83, 9.96, 8.85], [9.42, 7.47, 4.18], [8.47, 7.08, 1.51], [4.83, 7.3, 10.42], [1.86, 0.33, 4.7], [1.77, 5.93, 4.63], [0.77, 10.29, 2.19], [3.9, 5.03, 10.56], [7.86, 7.61, 10.28], [8.42, 4.58, 8.22], [9.8, 2.72, 1.92], [2.3, 9.04, 0.16], [3.67, 3.95, 3.38], [8.82, 0.19, 3.18], [10.34, 10.08, 4.75], [0.53, 1.47, 0.03], [0.78, 5.59, 10.44], [4.59, 10.29, 5.92], [5.57, 5.67, 7.87], [1.59, 5.95, 7.61], [3.66, 7.42, 6.31], [7.69, 6.74, 6.2], [3.29, 2.05, 5.62], [7.64, 9.99, 6.09], [3.46, 0.47, 8.13], [0.85, 3.27, 4.06], [6.65, 7.35, 3.71], [5.36, 6.13, 2.14], [10.27, 5.05, 5.93], [3.7, 3.51, 8.28], [3.45, 2.58, 0.46], [4.44, 0.02, 0.09], [0.78, 10.59, 8.95]]}}, "density": {"method": "The volume that VASP's r²SCAN+rVV10 gave after the learned potential's quench.", "known_error": "It was 4% from the measured density (root mean square) in 45 oxide glasses and dense films.", "g_per_cm3": 2.44}, "thermal_conductivity": {"method": "Calculated by the harmonic theory of Allen and Feldman, in r²SCAN+rVV10 without spin, by our plane-wave PAW DFT code. That relaxed the cell's atoms again at its volume, to 0.003 eV/Å, and found its force constants by perturbation theory, at 500 eV and Γ. They were interpolated to 4×4×4 wavevectors, with the long-ranged forces of the Born charges. A mode's diffusivity sums its couplings to the others by the heat flux, and we gave that sum's delta function a Gaussian's standard deviation of 1.6 meV, which is four spacings of the lower half of the modes. The modes have Bose–Einstein statistics, and the structure is frozen at every temperature. Anharmonicity, the long free paths of sound waves, any electrons' heat and a film's interfaces are left out.", "known_error": "It usually reads low, and it failed its check on films. For about 55 bulk oxide glasses at room temperature, it gave a median 0.8 of the measured value, and 0.65 to 1.1 for eight in ten. About a quarter of those were measured as diffusivities, which we multiplied by our own heat capacities. For 19 oxide and nitride films the median was 0.8 too, but that range was 0.5 to 1.6, and it predicted the changes between one laboratory's films no better than assuming none. In–Zn and In–Ga–Zn oxides read 0.45 to 0.75, and no oxide of Hf or Zr could be checked. Other temperatures are nearly unchecked, and the cold values can be much lower still, as Si₃N₄'s was at 100 K.", "at_300_k_w_per_m_k": 0.992, "along_x_y_and_z_at_300_k_w_per_m_k": [1.03, 0.894, 1.06], "by_temperature_w_per_m_k": {"100 K": 0.426, "150 K": 0.636, "200 K": 0.79, "250 K": 0.905, "300 K": 0.992, "400 K": 1.11, "500 K": 1.18, "600 K": 1.23}}, "dielectric_response": {"method": "Perturbation theory in r²SCAN+rVV10 by our DFT code, on a shifted 2×2×2 mesh, with the ions' part from the harmonic modes at Γ. One soft mode can dominate that part in a cell.", "known_error": "These weren't themselves checked against measurements. In 356 oxide cells both constants were a median 2% above those of a method in VASP, whose static constant erred by about 25% against measured oxides. That one was 1.6 to 1.8 times too high for five of nine films with much La or Zr, and only 0.4 to 0.6 of the four highest measured constants, those of Nb₂O₅, SrTa₂O₆, LaLuO₃ and a bismuth borate.", "electronic_dielectric_constant": 2.6, "static_dielectric_constant": 4.89, "mean_born_charges_e": {"N": -2.03, "O": -1.74, "Si": 3.19}}, "run_times": ["r²SCAN+rVV10 relaxation, perturbation theory with a field and Allen–Feldman sums in our DFT code (99 atoms): 386 s on 16 vCPUs (AMD EPYC)."]}